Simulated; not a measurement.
{"formula": "AgInGa11", "space_group": "C2/m", "property": "Bader charges", "method": {"name": "r²SCAN, with Bader's analysis of the density", "program": "our DFT code", "known_error": "In our tests on over 100 crystals, our DFT code's and VASP's mean charges of an element differed by 0.01 e in the median, and by about 0.3 e at most, in perchlorates, where our DFT code's match a calculation with all the electrons."}, "notes": ["A Bader charge is not an oxidation state: in a salt it's usually smaller, and in an alloy it also counts how the atoms share the space.", "Our own script averages the atoms' charges, and gives any maximum of the density on a bond between two like atoms of a non-metal or metalloid to those atoms.", "Electrons between the atoms, as in an electride, count as an atom's unless the density has a maximum there."], "caution": "The crystal's structure or ground state is in some doubt; see the notes after the results.", "values": {"mean_charges_e": {"Ag": -0.34, "In": 0.31, "Ga": 0.0}, "mean_basin_volumes_Å3": {"Ag": 18.6, "In": 26.7, "Ga": 18.9}}, "structure": {"cell": {"a": 5.224, "b": 12.261, "c": 8.032, "beta": 100.15}, "sites": [["Ag", "2a", 0, 0, 0], ["In", "2d", 0, 0.5, 0.5], ["Ga", "2b", 0, 0.5, 0], ["Ga", "4f", 0.25, 0.25, 0.5], ["Ga", "8j", 0.1538, 0.1111, 0.7339], ["Ga", "8j", 0.2053, 0.321, 0.8584]], "relaxed_in": "r²SCAN", "starting_structure": "a calculated one from the Alexandria database"}, "ground_state": {"method": "r²SCAN", "program": "our DFT code", "energy_above_hull_meV_per_atom": 162, "magnetic_order": "none"}, "notes_on_the_results": {"notes": ["The remaining notes are on the crystal's structure and ground state.", "The crystal's relaxation moved far from the starting structure."]}, "run_times": {"this_property": ["Our DFT code, r²SCAN single point with Bader charges (13 atoms, 360 k-points): 21 s on 16 vCPUs (AMD EPYC)."]}}